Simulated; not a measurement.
{"formula": "LaGaTe2", "space_group": "P2_1/m", "property": "band gap", "method": {"name": "HSE06, without phonons or spin–orbit coupling, but for the values that name the coupling", "program": "dft", "known_error": "In our tests on 150 semiconductors to which it gave 1 to 4 eV, HSE06 missed the measured gap by 0.3 eV on average, and was up to about 1 eV too narrow in ionic ones."}, "notes": ["HSE06's band edges were sought on its k-mesh, at points where the ground state's bands lie at or near their edges, and where its own levels pointed to a narrower gap. So a place that symmetry doesn't fix is usually taken from those bands, and is only rough.", "The change that spin–orbit coupling makes to the gap is from HSE06 made self-consistent with it.", "In our tests on 16 gaps under 4 eV, HSE06 with the coupling was 0.2 eV narrower than measured on average, and it can be 1 eV narrower in an ionic crystal.", "Coordinates of k are in the reciprocal axes of the conventional cell."], "structure": {"cell": {"a": 6.293, "b": 4.503, "c": 8.839, "beta": 110.32}, "sites": [["La", "2e", 0.1359, 0.25, 0.2919], ["Ga", "2e", 0.2663, 0.25, 0.8125], ["Te", "2e", 0.7043, 0.25, 0.4207], ["Te", "2e", 0.7241, 0.25, 0.9306]], "relaxed_in": "r²SCAN+rVV10", "starting_structure": "a calculated one from the Alexandria database"}, "values": {"band_gap_eV": 1.52, "gap_type": "indirect", "valence_top_at": "near k = (0.24, 0, −0.57)", "conduction_bottom_at": "near k = (0.16, 0, 0.37)", "least_direct_gap_eV": 1.57, "least_direct_gap_at": "near k = (0.25, 0, −0.62)", "band_gap_with_spin_orbit_eV": 1.44, "least_direct_gap_with_spin_orbit_eV": 1.49}, "ground_state": {"method": "r²SCAN+rVV10", "program": "dft", "energy_above_hull_meV_per_atom": 23, "band_gap_eV": 1.27, "band_gap_with_spin_orbit_eV": 1.21, "magnetic_order": "none"}, "notes_on_the_results": {"notes": ["At their nearest, the two edges' k-points lie 0.11 Å⁻¹ apart."]}, "run_times": {"this_property": ["HSE06 single point with band energies, 2 runs (8 atoms): 18 s (18 k-points, bands at 3 k-points) and 23 s (72 k-points, bands at 8 k-points) on 16 vCPUs.", "HSE06+SOC single point with band energies (8 atoms, 18 k-points, bands at 3 k-points): 2.0 min on 16 vCPUs (AMD EPYC).", "Together these used 43 vCPU-minutes."]}}